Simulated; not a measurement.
{"series": "Ru on Hf's site in different crystals", "what_changes": "the host, in order of its band gap", "about": "These values are gathered from the members' own records, and the series may have further members that aren't given here. A pair of members is compared in the methods that have both. The methods disagree on it if two put it in opposite orders, each by more than any stated margin, and it's otherwise too close to tell if one is within that margin. Signs are counted likewise. A percentage is null where the mean size is within the margin. Agreement between methods doesn't show that they're right.", "quantities": [{"quantity": "the donor level, at which it stops being positive, in eV below the conduction-band bottom", "methods_and_checks": ["Each member is one guest atom in a supercell at one k-point, corrected for the cell's size, and usually by a larger cell in r²SCAN, which in narrow gaps has four. With VASP its structures were searched for in PBEsol and relaxed in r²SCAN, with rVV10 where that is named. The hybrids HSE06 and DD-RSH-CAM, in our DFT code, start mainly from those and from each other's, and r²SCAN's levels are set against HSE06's band edges, so the three aren't independent. Spin–orbit coupling is left out. Where an element has several sites, members may be on different ones. A value that isn't settled is left out, and the members' own records have further doubts. On 104 measured levels r²SCAN was 14% of the gap off on average, which passed our mark. It missed on 3d metals on a site and in Ge. On 105 measured levels HSE06 was 13% of the gap off on average, which passed our mark. It missed on 3d metals on a site, on interstitials and in Ge. On 98 measured levels DD-RSH-CAM was 16% of the gap off on average, which passed our mark. It missed on 3d metals on a site, on interstitials, in Ge, on single acceptors, on interstitial hydrogen and on 3d metals. The tests of the method as it's run here weren't blind: the calculation, and our rules for which values count, were refined after results on those cases had been seen, though nothing was fitted to them. In earlier blind tests against measurement, all three passed our mark on hydrogen and missed it on single donors, and r²SCAN passed it on 3d metals and missed it on single acceptors. A level in the gap is never negative, so the tally of signs says nothing here."], "members": [{"member": "HfS2 (P-3m1)", "note": "None was found in HSE06.", "r²SCAN+rVV10": 1.54, "DD-RSH-CAM": 1.99}, {"member": "HfO2 (P2_1/c)", "note": "It has no larger supercell. It was also given starting structures that our other runs suggested, which other members may have lacked.", "r²SCAN": 3.69, "HSE06": 3.93, "DD-RSH-CAM": 4.51}, {"member": "HfO2 (Pca2_1)", "note": "It has no larger supercell.", "r²SCAN": 3.98, "HSE06": 4.22, "DD-RSH-CAM": 4.69}, {"member": "HfSiO4 (I4_1/amd)", "note": "It was also given starting structures that our other runs suggested, which other members may have lacked.", "r²SCAN": 5.5, "HSE06": 5.86, "DD-RSH-CAM": 6.87}], "agreement": {"margin": 0.05, "all methods": {"on_each_member's_sign": {"agree": 4, "disagree": 0}, "on_each_pair's_order": {"agree": 3, "disagree": 0}}, "r²SCAN against DD-RSH-CAM": {"on_each_member's_sign": {"agree": 3, "disagree": 0}, "on_each_pair's_order": {"agree": 3, "disagree": 0}, "mean_difference": -0.967, "mean_absolute_difference_as_percent_of_the_mean_size": 18.0, "mean_absolute_difference_in_changes_between_members_as_percent_of_their_mean_size": 28.0}, "HSE06 against DD-RSH-CAM": {"on_each_member's_sign": {"agree": 3, "disagree": 0}, "on_each_pair's_order": {"agree": 3, "disagree": 0}, "mean_difference": -0.687, "mean_absolute_difference_as_percent_of_the_mean_size": 12.8, "mean_absolute_difference_in_changes_between_members_as_percent_of_their_mean_size": 22.9}}}, {"quantity": "the acceptor level, at which it turns negative, in eV above the valence-band top", "methods_and_checks": ["Each member is one guest atom in a supercell at one k-point, corrected for the cell's size, and usually by a larger cell in r²SCAN, which in narrow gaps has four. With VASP its structures were searched for in PBEsol and relaxed in r²SCAN, with rVV10 where that is named. The hybrids HSE06 and DD-RSH-CAM, in our DFT code, start mainly from those and from each other's, and r²SCAN's levels are set against HSE06's band edges, so the three aren't independent. Spin–orbit coupling is left out. Where an element has several sites, members may be on different ones. A value that isn't settled is left out, and the members' own records have further doubts. On 104 measured levels r²SCAN was 14% of the gap off on average, which passed our mark. It missed on 3d metals on a site and in Ge. On 105 measured levels HSE06 was 13% of the gap off on average, which passed our mark. It missed on 3d metals on a site, on interstitials and in Ge. On 98 measured levels DD-RSH-CAM was 16% of the gap off on average, which passed our mark. It missed on 3d metals on a site, on interstitials, in Ge, on single acceptors, on interstitial hydrogen and on 3d metals. The tests of the method as it's run here weren't blind: the calculation, and our rules for which values count, were refined after results on those cases had been seen, though nothing was fitted to them. In earlier blind tests against measurement, all three passed our mark on hydrogen and missed it on single donors, and r²SCAN passed it on 3d metals and missed it on single acceptors. A level in the gap is never negative, so the tally of signs says nothing here."], "members": [{"member": "HfS2 (P-3m1)", "r²SCAN+rVV10": 0.69, "HSE06": 0.6, "DD-RSH-CAM": 0.75}, {"member": "HfO2 (P2_1/c)", "note": "It has no larger supercell. It was also given starting structures that our other runs suggested, which other members may have lacked.", "r²SCAN": 2.81, "HSE06": 2.74, "DD-RSH-CAM": 3.29}, {"member": "HfO2 (Pca2_1)", "note": "It has no larger supercell.", "r²SCAN": 2.8, "HSE06": 2.72, "DD-RSH-CAM": 3.24}, {"member": "HfSiO4 (I4_1/amd)", "note": "It was also given starting structures that our other runs suggested, which other members may have lacked.", "r²SCAN": 2.95, "HSE06": 2.88, "DD-RSH-CAM": 2.99}], "agreement": {"margin": 0.05, "all methods": {"on_each_member's_sign": {"agree": 4, "disagree": 0}, "on_each_pair's_order": {"agree": 3, "disagree": 2, "too_close_to_tell": 1}}, "DD-RSH-CAM against HSE06": {"on_each_member's_sign": {"agree": 4, "disagree": 0}, "on_each_pair's_order": {"agree": 3, "disagree": 2, "too_close_to_tell": 1}, "mean_difference": 0.333, "mean_absolute_difference_as_percent_of_the_mean_size": 14.9, "mean_absolute_difference_in_changes_between_members_as_percent_of_their_mean_size": 24.6}, "r²SCAN against HSE06": {"on_each_member's_sign": {"agree": 3, "disagree": 0}, "on_each_pair's_order": {"agree": 2, "disagree": 0, "too_close_to_tell": 1}, "mean_difference": 0.0733, "mean_absolute_difference_as_percent_of_the_mean_size": 2.6, "mean_absolute_difference_in_changes_between_members_as_percent_of_their_mean_size": 6.2}}}, {"quantity": "formation energy from the elements at 0 K, with the Fermi level in mid-gap, in eV", "methods_and_checks": ["The guest comes from its element at 0 K, and any atom that it replaces returns to its own, so no compound limits their chemical potentials. The Fermi level is in the middle of HSE06's gap, and each method has its own lowest charge there. The elements have r²SCAN's structures and magnetic orders in each method, but for weak moments and moves worth under 0.05 eV, and any change that r²SCAN found in a larger supercell is added in each. Unless it's noted otherwise, the r²SCAN and rev-vdW-DF2 values are VASP's, shifted by our DFT code's difference from it on single points in r²SCAN. The HSE06 value comes from the same code and supercells as its levels, with no dispersion forces. The rev-vdW-DF2 value comes from single points in VASP on r²SCAN's structures and spins, at each charge within 0.5 eV of the lowest in r²SCAN. HSE06's and rev-vdW-DF2's formation energies haven't been checked against measurements."], "members": [{"member": "HfS2 (P-3m1)", "note": "HSE06's value rests on elemental Hf and Ru, and a hybrid is poorly suited to a metal with partly filled d bands.", "r²SCAN+rVV10": 5.01, "HSE06": 4.56, "rev-vdW-DF2": 4.73}, {"member": "HfO2 (P2_1/c)", "note": "HSE06's value rests on elemental Hf and Ru, and a hybrid is poorly suited to a metal with partly filled d bands. The shift of VASP's values is 0.27 eV downwards. It has no larger supercell. It was also given starting structures that our other runs suggested, which other members may have lacked.", "r²SCAN": 9.3, "HSE06": 8.81, "rev-vdW-DF2": 9.21}, {"member": "HfO2 (Pca2_1)", "note": "HSE06's value rests on elemental Hf and Ru, and a hybrid is poorly suited to a metal with partly filled d bands. The shift of VASP's values is 0.24 eV downwards. It has no larger supercell.", "r²SCAN": 9.11, "HSE06": 8.62, "rev-vdW-DF2": 9.07}, {"member": "HfSiO4 (I4_1/amd)", "note": "HSE06's value rests on elemental Hf and Ru, and a hybrid is poorly suited to a metal with partly filled d bands. It was also given starting structures that our other runs suggested, which other members may have lacked.", "r²SCAN": 10.48, "HSE06": 10.04, "rev-vdW-DF2": 11.12}], "agreement": {"margin": 0.1, "all methods": {"on_each_member's_sign": {"agree": 4, "disagree": 0}, "on_each_pair's_order": {"agree": 6, "disagree": 0}}, "rev-vdW-DF2 against HSE06": {"on_each_member's_sign": {"agree": 4, "disagree": 0}, "on_each_pair's_order": {"agree": 6, "disagree": 0}, "mean_difference": 0.525, "mean_absolute_difference_as_percent_of_the_mean_size": 6.6, "mean_absolute_difference_in_changes_between_members_as_percent_of_their_mean_size": 16.7}, "r²SCAN against HSE06": {"on_each_member's_sign": {"agree": 3, "disagree": 0}, "on_each_pair's_order": {"agree": 3, "disagree": 0}, "mean_difference": 0.473, "mean_absolute_difference_as_percent_of_the_mean_size": 5.2, "mean_absolute_difference_in_changes_between_members_as_percent_of_their_mean_size": 3.5}}}]}